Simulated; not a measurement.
{"formula": "CdS", "space_group": "F-43m", "property": "relaxed structure and ground state", "method": {"name": "BLYP", "program": "dft", "in_general": "The crystal is relaxed with density functional theory in a plane-wave PAW code, using BLYP, a GGA functional, with spin. DFT starts from a learned potential's guess (PET-MAD or PET-OMat) where that lies near the starting structure, and from the starting structure too where the guess goes far. A few collinear magnetic orders are tried wherever a moment survives, and the relaxation keeps the starting symmetry unless such an order lowers it. All this is at 0 K, for perfectly ordered crystals, without zero-point energy, spin–orbit coupling, a Hubbard U or long-range dispersion forces."}, "structure": {"cell": {"a": 6.038}, "sites": [["Cd", "4a", 0, 0, 0], ["S", "4c", 0.25, 0.25, 0.25]], "relaxed_in": "BLYP", "starting_structure": "a measured one from the Crystallography Open Database", "before_relaxation": {"space_group": "F-43m", "cell": {"a": 5.81}, "sites": [["Cd", "4a", 0, 0, 0], ["S", "4c", 0.25, 0.25, 0.25]]}}, "values": {"volume_Å3_per_atom": 27.52, "density_g_per_cm3": 4.36, "formation_energy_eV_per_atom": -0.71, "band_gap_eV": 0.84, "least_direct_gap_eV": 0.84, "magnetic_order": "none"}, "measured": ["Measured at an unlisted temperature: a = 5.810 Å (Angewandte Chemie (German Edition) 46, 538, 1933; COD 1011251). Cells that old were often given in kX units, and so may be 0.2% too short. The relaxed volume is 12.2% larger."], "notes_on_the_results": {"notes": ["Relaxed CdS: space group F-43m, 2 atoms in the primitive cell, 27.52 Å³ per atom, 4.36 g/cm³", "Neighbours: Cd has 4 S at 2.61 Å [CdS₄ tetrahedron]. S has 4 Cd at 2.61 Å.", "Formation energy: −0.710 eV per atom, from hcp Cd (space group P6_3/mmc) and orthorhombic S₈ (space group Fddd).", "Magnetism: no moments survive from a start with parallel spins.", "Band gap (BLYP): 0.84 eV, direct, at Γ."]}, "run_times": {"this_calculation": ["BLYP single point, 3 runs (2 atoms): from 2 s (9×9×9 k-mesh) to 4 s (12×12×12 k-mesh) on 4 vCPUs (Intel Xeon), summing to 9 s.", "BLYP relaxation, 2 runs (2 atoms): 4 s (7×7×7 k-mesh, 2 steps) and 8 s (6×6×6 k-mesh, 6 steps) on 4 vCPUs (Intel Xeon).", "BLYP single point with band energies, 2 runs (2 atoms, 432 k-points): 1 s (bands at 2 k-points) and 6 s (bands at 83 k-points) on 4 vCPUs (Intel Xeon).", "Together these used 1.9 vCPU-minutes."]}}